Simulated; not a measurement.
{"formula": "Rb2SrYbAs2", "space_group": "P-4m2", "property": "orbital make-up of the electronic states", "method": {"name": "r²SCAN+rVV10, with Löwdin's projections of the states", "program": "our DFT code", "known_error": "In our tests on 61 crystals, our DFT code and VASP agreed within 0.05 eV on a centre and 1 point on a share nine times in ten, but another choice of orbitals often changes a share by 10 to 60% of itself, and typically moves a centre by 0.1 eV, or by 0.3 for an early metal's d and 0.7 for a metal's p."}, "notes": ["Our DFT code projects the states on free atoms' orbitals, made orthogonal by Löwdin's method, and our own script averages over energy, so counts and shares are approximate.", "A shell's centre is the mean energy of the middle 80% of its filled states, over all its element's atoms, and its marks are the means around their 10% and 90% points. Its count includes its share of the bonds, so a formally empty shell has one too.", "Energies are from the valence-band top, and states are counted down to −12 eV, or −17 for Rb 4p, Yb 5d, As 4s and As 4p. A shell may have gaps between its marks, so its centre is a mean and needn't be a level. Weight in a distant band can pull a mark far out, and the centre too.", "The shares of the highest filled and the lowest empty state are means over any states that are degenerate with them. Those within 0.3 eV can differ, since a flatter band nearby can outweigh that state.", "The empty d shell of Sr is projected on for the shares, and not for the counts.", "The d shells of Sr and Yb are wide enough to take in part of the neighbours' states, so their weight in the filled states can be too high.", "These states are calculated without spin–orbit coupling, which would split Rb 4p and Yb 4f, and could mix or swap the make-up of the band edges.", "The remaining notes are on the crystal's structure and ground state.", "r²SCAN binds trivalent Yb too weakly, by about 0.6 eV for each Yb atom beyond its usual error, and divalent YbCl₂ by 0.4, in our tests against measurement.", "r²SCAN puts ytterbium's filled 4f states too high, so the real gap may be much wider than r²SCAN's.", "With spin–orbit coupling a gap in r²SCAN+rVV10 is usually too narrow, so it needn't be nearer the real one than the gap without."], "caution": "Some of these results are doubtful; see the notes after them.", "structure": {"cell": {"a": 5.232, "c": 7.964}, "sites": [["Rb", "2g", 0, 0.5, 0.377], ["Sr", "1a", 0, 0, 0], ["Yb", "1b", 0.5, 0.5, 0], ["As", "2g", 0, 0.5, 0.8103]], "relaxed_in": "r²SCAN+rVV10", "starting_structure": "a calculated one from the Open Quantum Materials Database"}, "values": {"filled_shells": {"Rb 4p": {"electrons_per_atom": 6.0, "centre_eV": -13.35, "lower_mark_eV": -13.5, "upper_mark_eV": -13.2}, "Yb 5d": {"electrons_per_atom": 1.5, "centre_eV": null, "lower_mark_eV": null, "upper_mark_eV": -2.0}, "Yb 4f": {"electrons_per_atom": 13.9, "centre_eV": -0.04, "lower_mark_eV": -0.1, "upper_mark_eV": 0.0}, "As 4s": {"electrons_per_atom": 1.6, "centre_eV": -10.33, "lower_mark_eV": -10.5, "upper_mark_eV": -10.2}, "As 4p": {"electrons_per_atom": 4.5, "centre_eV": -2.24, "lower_mark_eV": -3.2, "upper_mark_eV": -1.9}}, "shares_within_0.3_eV_of_the_valence_band_top_percent": {"Yb 4f": 98, "the rest": 1}, "shares_within_0.3_eV_of_the_conduction_band_bottom_percent": {"Yb 4f": 35, "As 4s": 15, "Yb 5d": 5, "As 4p": 4, "Sr 4d": 1, "the rest": 40}, "shares_of_the_highest_filled_state_percent": {"Yb 4f": 98, "As 4p": 1}, "shares_of_the_lowest_empty_state_percent": {"Yb 4f": 70, "As 4s": 8, "Yb 5d": 2, "the rest": 19}}, "ground_state": {"method": "r²SCAN+rVV10", "program": "our DFT code", "energy_above_hull_meV_per_atom": 53, "magnetic_order": "none"}, "notes_on_the_results": {"notes": ["Part of Yb 5d lies far down, among the s bands, which pull its lower mark down to −10.5 eV, and can pull its centre too, which comes out at −3.89 eV, so neither is given as a value.", "The highest energy at which Rb 4p holds most of the states is −13.22 eV, and the next band begins 2.45 eV above that.", "The rest of the states lies in shells that aren't named, such as most elements' outer s, or in no orbital, as between the atoms. At the conduction-band bottom it is so large that the named shells are a poor description. Most metals' empty p shells aren't projected on, so their neighbours' counts and shares take in part of that weight.", "The remaining notes are on the crystal's structure and ground state.", "Spin–orbit coupling takes the ground state's density of states at the Fermi level from 0.00 to 2.72 per eV per atom."]}, "run_times": {"this_property": ["Our DFT code, r²SCAN+rVV10 single point with density of states, 2 runs (6 atoms, 144 k-points, 847-point k-mesh for the density of states): 29 s each on 16 vCPUs (Intel Xeon).", "Of these, the runs added for the analysis of the shells (methods run: r²SCAN+rVV10) used 7.7 vCPU-minutes.", "Of these, the runs added for the analysis of the band edges (methods run: r²SCAN+rVV10) used 7.7 vCPU-minutes.", "A calculation may also rest on runs that weren't added for it."]}}